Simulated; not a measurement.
{"formula": "Cs3TlIn2Br6", "space_group": "C2/m", "property": "spin–orbit splittings at the band edges", "method": {"name": "r²SCAN with spin–orbit coupling", "program": "dft", "known_error": "In our tests on 11 semiconductors with no atom heavier than tellurium, r²SCAN's split-off energies were typically 5% under the measured ones (in Carrier and Wei, arXiv:cond-mat/0403409), while its gaps are usually too narrow, and its spin splittings have had only one test against measurement (Sakano et al., arXiv:1205.3005)."}, "notes": ["The bands, and so the gap, were made self-consistent with spin–orbit coupling, with no atom moved.", "The crystal has an inversion, which with time reversal keeps every level twofold, so no band's spins are split.", "Coordinates of k are in the reciprocal axes of the conventional cell.", "The remaining notes are on the crystal's structure and ground state.", "Without spin–orbit coupling, the gap in r²SCAN+rVV10 of a halide of Tl or Pb is typically about 10% too narrow."], "values": {"r²SCAN_gap_without_the_coupling_eV": 2.82, "r²SCAN_gap_with_the_coupling_eV": 2.73, "valence_top_at": "near k = (0.13, 0, −0.21)", "conduction_bottom_at": "zone-boundary point k = (0, 0, 0.5)", "valence_spin_splitting_meV": 0, "valence_spin_splitting_coefficient_α_eV_Å": 0, "conduction_spin_splitting_meV": 0, "conduction_spin_splitting_coefficient_α_eV_Å": 0}, "structure": {"cell": {"a": 8.484, "b": 14.695, "c": 8.377, "beta": 109.73}, "sites": [["Cs", "2a", 0, 0, 0], ["Cs", "4g", 0, 0.3334, 0], ["Tl", "2d", 0, 0.5, 0.5], ["In", "4h", 0, 0.1667, 0.5], ["Br", "4i", 0.2407, 0, 0.7244], ["Br", "8j", 0.2418, 0.333, 0.7244]], "relaxed_in": "r²SCAN+rVV10", "starting_structure": "a calculated one from the Alexandria database"}, "ground_state": {"method": "r²SCAN+rVV10", "program": "dft", "energy_above_hull_meV_per_atom": 77, "magnetic_order": "none"}, "notes_on_the_results": {"notes": ["Without the coupling, neither edge is a threefold level that lies clear of the other bands, so no split-off energy is given."]}, "run_times": {"this_property": ["r²SCAN single point (12 atoms, 3×3×3 k-mesh): 12 s on 4 vCPUs (Intel Xeon).", "r²SCAN single point (12 atoms, 100 k-points): 15 s on 16 vCPUs (Intel Xeon).", "r²SCAN single point with band energies (12 atoms, 3×3×3 k-mesh, bands at 75 k-points): 17 s on 16 vCPUs (Intel Xeon).", "r²SCAN single point with band energies, 2 runs (12 atoms, 3×3×3 k-mesh): 18 s (bands at 10 k-points) and 24 s (bands at 26 k-points) on 4 vCPUs (Intel Xeon).", "r²SCAN+SOC single point with band energies (12 atoms, 3×3×3 k-mesh, with a search for the band edges over many further k-points): 23 s on 16 vCPUs (Intel Xeon).", "Together these used 18 vCPU-minutes."]}}